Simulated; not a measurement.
{"formula": "EuGaSn", "space_group": "P6_3/mmc", "property": "orbital make-up of the electronic states", "method": {"name": "r²SCAN, with Löwdin's projections of the states", "program": "our DFT code", "known_error": "In our tests on 61 crystals, our DFT code and VASP agreed within 0.05 eV on a centre and 1 point on a share nine times in ten, but another choice of orbitals often changes a share by 10 to 60% of itself, and typically moves a centre by 0.1 eV, or by 0.3 for an early metal's d and 0.7 for a metal's p."}, "notes": ["Our DFT code projects the states on free atoms' orbitals, made orthogonal by Löwdin's method, and our own script averages over energy, so counts and shares are approximate.", "A shell's centre is the mean energy of the middle 80% of its filled states, over all its element's atoms, and its marks are the means around their 10% and 90% points. Its count includes its share of the bonds, so a formally empty shell has one too.", "Energies are from the Fermi level, and states are counted down to −12 eV, or −17 for Eu 5d, Ga 4s, Ga 4p, Sn 5s and Sn 5p. A shell may have gaps between its marks, so its centre is a mean and needn't be a level. Weight in a distant band can pull a mark far out, and the centre too.", "Densities of states are of both spins, and are converged to about 5%, except beside narrow peaks and in dips. Those at the Fermi level are averaged over about 0.1 eV, so beside a steep edge they take in its tail.", "The rest of the states lies in shells that aren't named, such as most elements' outer s, or in no orbital, as between the atoms. Most metals' empty p shells aren't projected on, so their neighbours' counts and shares take in part of that weight.", "The d shell of Eu is wide enough to take in part of the neighbours' states, so its weight in the filled states and at the Fermi level can be too high.", "These states are calculated without spin–orbit coupling, which would split Eu 4f and Sn 5p.", "The remaining notes are on the crystal's structure and ground state.", "r²SCAN puts Eu's filled 4f levels too high, which narrows the gap of a compound of divalent Eu or closes it, and its volume can be 5% too small.", "A non-collinear magnetic order, of which none was calculated, may be lower.", "r²SCAN can choose the wrong magnetic order in a metal."], "caution": "The crystal's structure or ground state is in some doubt; see the notes after the results.", "structure": {"cell": {"a": 4.517, "c": 18.171}, "sites": [["Eu", "2a", 0, 0, 0], ["Eu", "2b", 0, 0, 0.25], ["Ga", "4f", "1/3", "2/3", 0.1624], ["Sn", "4f", "1/3", "2/3", 0.6155]], "relaxed_in": "r²SCAN", "starting_structure": "a measured one from the Crystallography Open Database"}, "values": {"filled_shells": {"Eu 5d": {"electrons_per_atom": 1.6, "centre_eV": -3.27, "lower_mark_eV": -8.3, "upper_mark_eV": -0.8}, "Eu 4f": {"electrons_per_atom": 6.9, "centre_eV": -0.49, "lower_mark_eV": -0.7, "upper_mark_eV": -0.3}, "Ga 4s": {"electrons_per_atom": 1.1, "centre_eV": -6.97, "lower_mark_eV": -9.5, "upper_mark_eV": -3.6}, "Ga 4p": {"electrons_per_atom": 2.0, "centre_eV": -3.34, "lower_mark_eV": -8.0, "upper_mark_eV": -1.4}, "Sn 5s": {"electrons_per_atom": 1.2, "centre_eV": -7.87, "lower_mark_eV": -9.6, "upper_mark_eV": -4.2}, "Sn 5p": {"electrons_per_atom": 2.7, "centre_eV": -2.76, "lower_mark_eV": -6.4, "upper_mark_eV": -1.3}}, "states_at_the_fermi_level_per_eV_per_atom": 0.22, "mean_states_per_eV_per_atom_in_ranges_from_the_fermi_level": {"−1.5 to 0 eV": 1.7, "−0.3 to 0 eV": 0.34, "0 to 0.3 eV": 0.37, "0 to 1.5 eV": 0.5}, "shares_at_the_fermi_level_percent": {"Eu 5d": 40, "Eu 4f": 21, "Ga 4p": 15, "Sn 5p": 11, "Ga 4s": 6, "Sn 5s": 2, "the rest": 5}, "states_at_the_fermi_level_per_eV_per_atom_of_its_element": {"Eu 5d": 0.27, "Eu 4f": 0.14, "Ga 4s": 0.041, "Ga 4p": 0.1, "Sn 5s": 0.013, "Sn 5p": 0.076}}, "ground_state": {"method": "r²SCAN", "program": "our DFT code", "energy_above_hull_meV_per_atom": 0, "magnetic_order": "antiferromagnetic", "kind_of_order_is_decided_in_this_method": false}, "notes_on_the_results": {"notes": ["Within 1.5 eV of the Fermi level the density of states, per eV and atom and averaged over about 0.1 eV, is highest (5.78) at −0.40 eV. It stays above half of that from −0.68 to −0.28 eV. Within 1.5 eV of the Fermi level it is lowest (0.19) at −0.05 eV.", "The remaining notes are on the crystal's structure and ground state.", "The magnetic order is undecided, since the lowest states are too close to rank with confidence.", "Spin–orbit coupling takes the ground state's density of states at the Fermi level from 0.22 to 0.34 per eV per atom."]}, "run_times": {"this_property": ["Our DFT code, r²SCAN single point with density of states (24 atoms, 120 k-points, 540-point k-mesh for the density of states, spin-polarised): 20 min on 16 vCPUs (AMD EPYC)."]}}